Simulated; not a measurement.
{"formula": "Sb2S3", "space_group": "P2_1/m", "property": "band gap under pressure", "method": {"name": "r²SCAN+rVV10, from cells of slightly less and more volume with the shape and atoms relaxed, at 0 K", "program": "dft", "known_error": "In our tests of r²SCAN on nine mostly stiff crystals without moments, the gap's dE/d ln V was on average 1.0 eV from the measured one and its dE/dP 7 meV per GPa, though a soft crystal's error per GPa can be many times that."}, "notes": ["Its molecules, chains or layers are only weakly bound to one another, so the modulus, and any slope per GPa, is rough.", "The slopes leave out spin–orbit coupling, which can change them.", "The remaining notes are on the crystal's structure and ground state.", "Without spin–orbit coupling, a narrow gap in r²SCAN+rVV10 of a compound of Sb, Te, Hg or Tl can be too wide as well as too narrow."], "caution": "Some of these results are doubtful; see the notes after them.", "values": {"gap_slope_with_pressure_meV_per_GPa": -80.3, "gap_slope_with_log_volume_eV": 2.03, "least_direct_gap_slope_with_log_volume_eV": 0.52, "hydrostatic_bulk_modulus_GPa": 25.3}, "measured": ["Measured on Sb2S3 (Pnma): bulk modulus 26.9 GPa (pressure-volume equation of state).", "Measured on Sb2S3 (Pnma): bulk modulus 26.9 GPa.", "Measured on Sb2S3 (Pnma): pressure slope of the gap -70 meV/GPa."], "structure": {"cell": {"a": 7.884, "b": 3.828, "c": 8.368, "beta": 93.94}, "sites": [["Sb", "2e", 0.0416, 0.25, 0.199], ["Sb", "2e", 0.597, 0.25, 0.3232], ["S", "2e", 0.1519, 0.25, 0.6528], ["S", "2e", 0.6405, 0.25, 0.6173], ["S", "2e", 0.8145, 0.25, 0.975]], "relaxed_in": "r²SCAN+rVV10", "starting_structure": "a calculated one from the Alexandria database"}, "ground_state": {"method": "r²SCAN+rVV10", "program": "dft", "energy_above_hull_meV_per_atom": 56, "band_gap_eV": 1.07, "band_gap_with_spin_orbit_eV": 1.04, "magnetic_order": "none"}, "notes_on_the_results": {"notes": ["With 2% less and more volume (steps of 0.02 in ln V), and the shape and atoms relaxed, the pressure changes by +0.54 and −0.47 GPa, which is a bulk modulus of 25.3 GPa. Each 1% of volume changes a by 0.58%, b by 0.16% and c by 0.23%, and the angles too.", "The r²SCAN+rVV10 gap changes by −40 meV when squeezed and by +41 meV when stretched, so dE/d ln V is 2.03 eV and dE/dP is −80.3 meV per GPa.", "The least direct gap changes by −12 meV when squeezed and by +9 meV when stretched, so its dE/d ln V is 0.52 eV and its dE/dP is −20.7 meV per GPa.", "A small strain leads to a lower energy, so the structure may be unstable, and these results are for it with its symmetry kept.", "A slope of under 1 eV in the volume is within the method's error, so even its sign is unsure.", "The remaining notes are on the crystal's structure and ground state.", "The crystal lies 56 meV per atom above another structure of this formula, one from the Materials Project in space group Pnma, whose strongest bonds, judged by their lengths, form chains."]}, "run_times": {"this_property": ["r²SCAN+rVV10 relaxation in a fixed cell, 7 runs (10 atoms, 150 k-points): from 9 s (3 steps) to 17 s (6 steps) on 16 vCPUs (AMD EPYC), summing to 83 s.", "r²SCAN+rVV10 single point with band energies, 2 runs (10 atoms, 36 k-points): 5 s (bands at 63 k-points) and 5 s (bands at 50 k-points) on 16 vCPUs (AMD EPYC).", "r²SCAN+rVV10 single point with band energies (10 atoms, 36 k-points, bands at 46 k-points): 14 s on 4 vCPUs (AMD EPYC).", "Together these used 26 vCPU-minutes."]}}